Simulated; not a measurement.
{"formula": "Zr2Ni2Sn", "space_group": "P4_2/mnm", "property": "optical response and colour of a metal", "method": {"name": "r²SCAN", "program": "dft", "known_error": "In our tests on 21 metals, its reflectance near 633 nm missed the measured one by 4 percentage points in the median, but by 19 to 28 in copper, TiN and AuAl₂, and in an earlier test by 38 in VN."}, "notes": ["The spectrum is that of independent particles, without local fields or spin–orbit coupling. The free electrons' damping isn't calculated, but taken as 0.1 eV. The transitions between bands are smeared by 0.1 eV, and their lifetimes, which would smooth peaks and dips, are left out.", "A reflectance is a flat surface's at normal incidence, and the colour is that of its mirror reflection in daylight. They and ε are means over polarisations. The film is free-standing and has that mean ε, and the sunlight is AM1.5G. The sphere is far smaller than the wavelength, and a value for a range is a mean over photon energy.", "The lowest plasmon is taken as the first energy at which ε₁ rises through zero with an ε₂ under 2, or under 5 if that zero is sharp. The strongest peak of energy loss can lie far higher. Over 8 eV ε₁ often grazes zero, so the plasmon can be many eV wide, and another zero could have counted. Its energy hasn't been tested against measurement."], "structure": {"cell": {"a": 7.067, "c": 6.82}, "sites": [["Zr", "4f", 0.1556, 0.1556, 0], ["Zr", "4g", 0.3178, 0.6822, 0], ["Ni", "8j", 0.3743, 0.3743, 0.215], ["Sn", "4d", 0, 0.5, 0.25]], "relaxed_in": "r²SCAN", "starting_structure": "a calculated one from the Materials Project"}, "values": {"unscreened_plasma_energy_of_free_electrons_eV": 2.44, "least_unscreened_plasma_energy_over_polarisations_eV": 2.2, "polarisation_of_plasmon_and_onset": "along c", "lowest_plasmon_eV": 16.32, "interband_onset_eV": null, "reflectance_percent": {"450 nm": 53, "550 nm": 53, "633 nm": 55, "650 nm": 56}, "permittivity_at_633_nm": {"ε1": 3.0, "ε2": 25}, "interband_ε2": {"0.5 eV": 46, "0.75 eV": 48, "1 eV": 40, "1.25 eV": 34, "1.5 eV": 28, "2 eV": 25, "3 eV": 18, "5 eV": 10}, "colour_CIELAB": {"L*": 78, "a*": 1, "b*": 1, "C*": 1}, "sunlight_absorbed_by_an_opaque_piece_percent": 43, "daylight_through_a_10_nm_film_percent": 19, "width_of_hyperbolic_range_eV": 0.0, "absorption_of_a_small_sphere_in_water_um2_per_um3": {"400 to 700 nm": 12, "700 to 1350 nm": 4.0}, "mean_interband_ε2_from_800_to_2500_nm": 39}, "ground_state": {"method": "r²SCAN", "program": "dft", "energy_above_hull_meV_per_atom": 37, "magnetic_order": "none"}, "notes_on_the_results": {"notes": ["The free electrons' plasma energy is 2.44 eV (2.2 across c and 2.9 along c). The plasmon is given for light polarised along c, where the crystal conducts best. That polarisation's ε₁ first rises through zero at 0.64 eV, but with an ε₂ of 62 that is too damped to count as a plasmon. The lowest zero that is sharp, or has little loss, is the plasmon at 16.32 eV.", "For light polarised along c, the ε₂ of the transitions between bands is already over 1 at 0.3 eV, the lowest energy that is looked at, so no onset is given. A clear window, in which it stays under 1 just above the plasmon, is looked for only where the plasmon lies under 5 eV.", "At 633 nm, depending on the polarisation, it reflects 58% across c and 50% along c, a contrast of 8 points.", "The absorption of a small sphere of it in water has no strong, clear peak between 0.5 and 5 eV, but rises to 53 μm² per μm³ by 5 eV. The sphere's plasmon needs ε₁ near −3.5 and a small ε₂.", "From 0.83 eV to 1.90 eV, ε₁ is negative for one polarisation and positive for another, and that is the widest of several such stretches. But to count as hyperbolic it has to be larger in size than ε₂ in both, and no such range is 0.05 eV wide. Within that stretch it comes nearest at 1.36 eV, where ε is 13 + 31i across c and −9.9 + 31i along c."]}, "run_times": {"this_property": ["r²SCAN single point with independent-particle optics (20 atoms, 180 k-points, 181 empty bands): 52 min on 16 vCPUs (AMD EPYC)."]}}